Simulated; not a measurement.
{"formula": "CsTl(SH)2", "space_group": "I4/m", "property": "effective masses", "method": {"name": "r²SCAN+rVV10 without spin–orbit coupling or phonons, as the bare bands' conductivity masses, averaged over each edge's carriers at 300 K", "program": "The DFT code and BoltzTraP2 26.3.1", "known_error": "Without spin–orbit coupling, masses in compounds of Tl, Pb, Bi, Po or At can be far off, and in our tests on two lead chalcogenides were about four times the measured ones or more."}, "notes": ["A carrier's mass is the harmonic mean over directions.", "The distance to the next band is the least at one k-point, among the states within 0.1 eV of the edge.", "Spin–orbit coupling on its heavy atoms can change the masses markedly.", "Coordinates of k are in the reciprocal axes of the conventional cell.", "The remaining notes are on the crystal's structure and ground state.", "The gap in r²SCAN+rVV10 is typically 20 to 30% too narrow, by our tests.", "With spin–orbit coupling a gap in r²SCAN+rVV10 is usually too narrow, so it needn't be nearer the real one than the gap without."], "structure": {"cell": {"a": 7.736, "c": 9.365}, "sites": [["Cs", "4d", 0, 0.5, 0.25], ["Tl", "4e", 0, 0, 0.1958], ["H", "8h", 0.2402, 0.3963, 0], ["S", "8h", 0.2212, 0.7528, 0]], "relaxed_in": "r²SCAN+rVV10", "starting_structure": "a calculated one, made by putting other elements into a structure from the Materials Project or the Crystallography Open Database and relaxing it with the learned potential PET-OMat"}, "values": {"electron_mass_mₑ": 0.33, "electron_masses_by_direction_mₑ": {"in the ab plane": 0.36, "along c": 0.29}, "electron_density_of_states_mass_mₑ": 0.33, "effective_density_of_conduction_states_at_300_K_per_cm3": 4.7e+18, "conduction_bottom_at": "zone-boundary point k = (0, 0, 1)", "distance_to_the_next_conduction_band_eV": 1.18, "hole_mass_mₑ": 1.3, "hole_masses_by_direction_mₑ": {"in the ab plane": 1.2, "along c": 1.4}, "hole_density_of_states_mass_mₑ": 1.4, "effective_density_of_valence_states_at_300_K_per_cm3": 4.3e+19, "valence_top_at": "zone-boundary point k = (0, 0, 1)", "distance_to_the_next_valence_band_eV": 0.04}, "ground_state": {"method": "r²SCAN+rVV10", "program": "dft", "energy_above_hull_meV_per_atom": 14, "magnetic_order": "none"}, "run_times": {"this_property": ["r²SCAN+rVV10 single point with band energies, 2 runs (12 atoms, 45 k-points): 7 s (bands at 1 k-point) and 18 s (bands at 32 k-points) on 4 vCPUs (Intel Xeon).", "r²SCAN+rVV10 single point with band energies, 5 runs (12 atoms, 45 k-points): from 11 s (bands at 59 k-points) to 14 s (bands at 171 k-points) on 16 vCPUs (Intel Xeon), summing to 62 s.", "BoltzTraP2, band interpolation and Boltzmann transport (12 atoms, 4 bands, 427 irreducible k-points): 11 s on 4 vCPUs (AMD EPYC).", "Together these used 19 vCPU-minutes."]}}